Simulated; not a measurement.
{"formula": "KScPuBr6", "space_group": "P-31c", "property": "Bader charges", "method": {"name": "r²SCAN+U (U = 1 eV on Pu), with Bader's analysis of the density", "program": "our DFT code", "known_error": "In our tests on over 100 crystals, our DFT code's and VASP's mean charges of an element differed by 0.01 e in the median, and by about 0.3 e at most, in perchlorates, where our DFT code's match a calculation with all the electrons."}, "notes": ["A Bader charge is not an oxidation state: in a salt it's usually smaller, and in an alloy it also counts how the atoms share the space.", "Our own script averages the atoms' charges, and gives any maximum of the density on a bond between two like atoms of a non-metal or metalloid to those atoms.", "The values leave out spin–orbit coupling.", "The remaining notes are on the crystal's structure and ground state.", "r²SCAN+U can choose the wrong magnetic order, or give one to a crystal that really has none."], "caution": "The crystal's structure or ground state is in some doubt; see the notes after the results.", "structure": {"cell": {"a": 7.359, "c": 13.97}, "sites": [["K", "2b", 0, 0, 0], ["Sc", "2c", "1/3", "2/3", 0.25], ["Pu", "2d", "2/3", "1/3", 0.25], ["Br", "12i", 0.0308, 0.3779, 0.1371]], "relaxed_in": "r²SCAN+U (U = 1 eV on Pu)", "starting_structure": "a calculated one from the Alexandria database"}, "values": {"mean_charges_e": {"K": 0.87, "Sc": 1.86, "Pu": 1.64, "Br": -0.73}, "mean_basin_volumes_Å3": {"K": 23.1, "Sc": 10.9, "Pu": 24.4, "Br": 42.9}}, "ground_state": {"method": "r²SCAN+U", "program": "our DFT code", "energy_above_hull_meV_per_atom": 9, "magnetic_order": "ferromagnetic", "kind_of_order_is_decided_in_this_method": false}, "notes_on_the_results": {"notes": ["The basins leave out 4% of the cell, where the density is under 0.001 electrons per bohr³.", "The remaining notes are on the crystal's structure and ground state.", "The ground state's moments on plutonium are the spins alone, without the orbital moments that spin–orbit coupling brings. The real moments on plutonium, and their order, may be quite different, or they may vanish.", "The magnetic order is undecided, since the lowest states are too close to rank with confidence.", "An order of the f orbitals strains the crystal by up to 0.8% and shifts atoms by up to 0.04 Å, which is averaged out in the structure that is given."]}, "run_times": {"this_property": ["Our DFT code, r²SCAN+U single point with Bader charges (18 atoms, 60 k-points, spin-polarised): 1.7 min on 16 vCPUs (Intel Xeon)."]}}